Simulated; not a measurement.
{"formula": "CsAsSe2", "space_group": "Pbca", "property": "point defect", "of": {"defect": "Br on Se's site", "site": ["Se", "8c", 0.1353, 0.029, 0.4184]}, "method": {"name": "r²SCAN+rVV10 supercell at one k-point, searched from several starting structures in PBEsol, corrected for its size, and set against HSE06's band edges", "program": "VASP 6.6.1, with our DFT code for the band edges and the permittivity, and pydefect 0.10.1 for the correction"}, "notes": ["Charges from +1 to −1 were calculated, in a supercell of 64 atoms whose images lie 11.8 Å apart. There, at one mean-value k-point, away from Γ, VASP relaxed twelve defect structures with PBEsol, and then, with r²SCAN+rVV10, the best at each charge that the defect held. A relaxation stops, often at its first step in the second functional, once it is predicted to gain under 4 meV more in the first or 8 meV in the second, and that gain is counted. One that runs out of steps may have up to 50 meV left. The size correction (after Kumagai and Oba) uses a static permittivity of 6.9 to 9.1 by axis. Of two sites it is on the one that is lowest at a charge of +1, by 0.43 eV in PBEsol. Its other charges were started only there, and on another site its levels may differ.", "Br₂ is taken as no richer than at 1000 K and 1 bar, and all else is at 0 K.", "Only the nearest neighbours are listed, so longer bonds may be left out.", "The remaining notes are on the crystal's structure and ground state.", "A real form can lie above another if it is made at high pressure or temperature. DFT can also misrank two forms, as r²SCAN puts rutile above anatase, and hcp Co above bcc.", "The gap in r²SCAN+rVV10 is typically 20 to 30% too narrow, by our tests."], "caution": "Some of these results are doubtful; see the notes after them.", "structure": {"cell": {"a": 6.806, "b": 9.651, "c": 16.533}, "sites": [["Cs", "8c", 0.1352, 0.1953, 0.0767], ["As", "8c", 0.2379, 0.0294, 0.2847], ["Se", "8c", 0.0155, 0.6323, 0.7153], ["Se", "8c", 0.1353, 0.029, 0.4184]], "relaxed_in": "r²SCAN+rVV10", "starting_structure": "a measured one from the Crystallography Open Database"}, "values": {"host_band_gap_eV": 2.0, "stable_charges": [1, 0, -1], "transition_levels": [{"charges": "+1/0", "above_valence_band_eV": 0.79, "below_conduction_band_eV": 1.21}, {"charges": "0/-1", "above_valence_band_eV": 1.24, "below_conduction_band_eV": 0.76}], "formation_energy_with_fermi_level_at_valence_band_top_eV": {"+1": 0.62, "0": 1.41, "-1": 2.65}, "formation_energy_with_fermi_level_in_mid_gap_eV": 1.41, "growth_for_these_energies": {"favours_the_defect": "most", "chemical_potentials_from_elements_at_0_K_eV": {"Br": -1.52, "Se": -0.07}, "in_equilibrium_with": ["solid CsAs₂Se₃ from the Materials Project", "solid CsBr from the Materials Project"]}, "unpaired_electrons": {"+1": 0, "0": 1, "-1": 0}, "capture_of_a_carrier": {"charge_before": 1, "captures": "electron", "zero_phonon_line_eV": 1.21, "relaxation_energy_eV": 0.74, "mean_phonon_energy_meV": 18, "huang_rhys_factor": 40.3, "classical_barrier_to_nonradiative_capture_eV": 0.08, "emission_peak_if_radiative_eV": 0.48, "emission_width_at_300_K_eV": 0.47}}, "ground_state": {"method": "r²SCAN+rVV10", "program": "our DFT code", "energy_above_hull_meV_per_atom": 7, "magnetic_order": "none"}, "notes_on_the_results": {"notes": ["Aligned by the mean electrostatic potential, HSE06's valence-band top lies 0.20 eV below r²SCAN+rVV10's, and its conduction-band bottom 0.25 eV above r²SCAN+rVV10's, whose gap is 1.54 eV with the supercell's settings. Unless it is said below, a deep level stays put while those edges move, so its depth changes by that edge's shift.", "At a charge of +1, it has 1 As at 2.50 Å, where Se had 1 As at 2.32 Å. At a charge of 0, with one unpaired electron and 61% of the atoms' spin on one As, it has 1 As at 3.03 Å, 1 Se at 3.33 Å and 5 Cs at 3.52 to 3.82 Å, where Se had 1 As at 2.32 Å, 1 Se at 3.32 Å and 4 Cs at 3.71 to 3.76 Å, and lies 0.4 Å off the site. At a charge of −1, it has 1 As at 3.03 Å, 5 Cs at 3.36 to 4.01 Å and 1 Se at 3.36 Å, where Se had 1 As at 2.32 Å, 1 Se at 3.32 Å and 2 Cs at 3.71 to 3.76 Å, and lies 0.7 Å off the site, and one Se atom has moved 0.9 Å away from the defect's site.", "At a charge of +1 the defect can capture an electron from the conduction-band bottom, which frees 1.21 eV. The atoms then move, by 7.7 amu^½ Å in mass-weighted distance, and give 0.74 eV to phonons, so the emission peaks at 0.48 eV. Of that relaxation, 0.08 eV is the correction for the cell's size, mostly for the ions' polarisation beyond it. The motion and its forces are only those within the cell. By the forces that set off that motion, the phonons' mean energy is 18 meV, and so the Huang–Rhys factor is 40. That makes the band 0.27 eV wide at half its height in the cold, and 0.47 eV at 300 K. The two states' parabolas cross 0.08 eV up, which is the classical barrier to capture without light. Any error in HSE06's gap passes into these energies. Stiff modes rule the phonons' mean energy, so the Huang–Rhys factor is a lower bound. The electron is taken from its band's edge, though by this method it first traps itself in this crystal, by 0.20 eV, which would lower the zero-phonon line by as much. In our tests in GaN, this method's emission peaks were 0.15 to 0.9 eV too low.", "The remaining notes are on the crystal's structure and ground state.", "The crystal lies 7 meV per atom above another structure of this formula, a measured one (COD 2208447) in space group P2_1/c."], "on_the_method": {"known_error": "Twenty donors' levels were 0.15 eV from measured ones on average, but the seven deeper than 0.1 eV were 0.4 off and the worst 1.4; formation energies were 0.5 eV off for Schottky and Frenkel pairs, nearly all in halides, and a like calculation of neutral oxygen vacancies was 0.8 eV off."}}, "run_times": {"this_property": ["Our DFT code, r²SCAN single point (32 atoms, 12 k-points): 24 s on 4 vCPUs (AMD EPYC).", "Our DFT code, r²SCAN single point (32 atoms, 40 k-points): 21 s on 16 vCPUs (AMD EPYC).", "Our DFT code, r²SCAN single point with band energies, 3 runs (32 atoms): from 23 s (12 k-points, bands at 18 k-points) to 31 s (12 k-points, bands at 39 k-points) on 16 vCPUs, summing to 80 s.", "Our DFT code, HSE06 single point with band energies (32 atoms, 6 k-points, bands at 2 k-points): 4.2 min on 32 vCPUs (Intel Xeon).", "Our DFT code, r²SCAN DFPT Γ-point phonons, permittivity and Born charges with their ground state (32 atoms, 18 k-points, further k-points of its own for the field's response): 8.1 min on 16 vCPUs (Intel Xeon).", "pydefect, finite-size charge corrections, 12 runs: 2 to 4 s each on 4 vCPUs (AMD EPYC), summing to 37 s.", "Its runs, timed or not, include those on the perfect crystal, and any on an element, but not those behind its hull of competing phases."]}}